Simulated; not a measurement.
{"formula": "Cs2Sr(SeO3)2", "space_group": "R-3m", "property": "Bader charges", "method": {"name": "r²SCAN, with Bader's analysis of the density", "program": "our DFT code", "known_error": "In our tests on over 100 crystals, our DFT code's and VASP's mean charges of an element differed by 0.01 e in the median, and by about 0.3 e at most, in perchlorates, where our DFT code's match a calculation with all the electrons."}, "notes": ["A Bader charge is not an oxidation state: in a salt it's usually smaller, and in an alloy it also counts how the atoms share the space.", "Our own script averages the atoms' charges, and gives any maximum of the density on a bond between two like atoms of a non-metal or metalloid to those atoms.", "The remaining notes are on the crystal's structure and ground state.", "The gap in r²SCAN is typically 20 to 30% too narrow, by our tests."], "values": {"mean_charges_e": {"Cs": 0.88, "Sr": 1.66, "Se": 1.94, "O": -1.22}, "mean_basin_volumes_Å3": {"Cs": 33.4, "Sr": 17.3, "Se": 16.9, "O": 17.8}}, "structure": {"cell": {"a": 6.07, "c": 21.164}, "sites": [["Cs", "6c", 0, 0, 0.1994], ["Sr", "3a", 0, 0, 0], ["Se", "6c", 0, 0, 0.3764], ["O", "18h", 0.1474, 0.8526, 0.5908]], "relaxed_in": "r²SCAN", "starting_structure": "a calculated one, made by putting other elements into a structure from the Materials Project or the Crystallography Open Database and relaxing it with the learned potential PET-OMat"}, "ground_state": {"method": "r²SCAN", "program": "our DFT code", "energy_above_hull_meV_per_atom": 2, "magnetic_order": "none"}, "run_times": {"this_property": ["Our DFT code, r²SCAN single point with Bader charges (11 atoms, 196 k-points): 6 s on 4 vCPUs (AMD EPYC)."]}}